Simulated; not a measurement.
{"formula": "Mg30CoCrO32", "space_group": "P4/mmm", "property": "effective masses", "method": {"name": "r²SCAN+U without spin–orbit coupling or phonons, as the bare bands' conductivity masses, averaged over each edge's carriers at 300 K", "program": "The DFT code and BoltzTraP2 26.3.1"}, "notes": ["A carrier's mass is the harmonic mean over directions.", "The distance to the next band is the least at one k-point, among the states within 0.1 eV of the edge.", "A density-of-states mass is that of one band with both spins which would hold as many carriers.", "The moments are held in their order, which a real crystal may have lost at 300 K. Another order, even of nearly the same energy, can halve or double a heavy mass.", "Values are capped at 50 mₑ. A heavier mass is only rough, and the interpolation's noise can make it far too light.", "The calculated cell is nearly 32 copies of a smaller one. That folds the bands, so the next band can be the same one, brought from another wavevector.", "These masses can depend strongly on the U, and with the same U two codes differed by a quarter in one of our tests. Real carriers in such a crystal may hop as small polarons, which are left out.", "The remaining notes are on the crystal's structure and ground state.", "In our tests on oxides, the gap in r²SCAN with a U missed measured ones by 0.5 eV on average, and was about as often too wide as too narrow.", "r²SCAN+U can choose the wrong magnetic order, or give one to a crystal that really has none."], "caution": "Some of these results are doubtful; see the notes after them.", "structure": {"cell": {"a": 8.418, "c": 8.413}, "sites": [["Mg", "1a", 0, 0, 0], ["Mg", "1c", 0.5, 0.5, 0], ["Mg", "2e", 0, 0.5, 0.5], ["Mg", "2f", 0, 0.5, 0], ["Mg", "4j", 0.2487, 0.2487, 0], ["Mg", "4k", 0.2452, 0.2452, 0.5], ["Mg", "8s", 0.2468, 0, 0.2522], ["Mg", "8t", 0.2475, 0.5, 0.2491], ["Co", "1b", 0, 0, 0.5], ["Cr", "1d", 0.5, 0.5, 0.5], ["O", "2g", 0, 0, 0.2382], ["O", "2h", 0.5, 0.5, 0.2577], ["O", "4i", 0, 0.5, 0.2497], ["O", "4l", 0.2525, 0, 0], ["O", "4m", 0.264, 0, 0.5], ["O", "4n", 0.2527, 0.5, 0], ["O", "4o", 0.2596, 0.5, 0.5], ["O", "8r", 0.2507, 0.2507, 0.2507]], "relaxed_in": "r²SCAN+U (U = 2.3 eV on Co and 1 eV on Cr)", "starting_structure": "a calculated one from the Materials Project"}, "values": {"electron_mass_mₑ": 42, "electron_masses_by_direction_mₑ": {"in the ab plane": "over 50", "along c": 17}, "electron_density_of_states_mass_mₑ": 9.1, "effective_density_of_conduction_states_at_300_K_per_cm3": 6.9e+20, "distance_to_the_next_conduction_band_of_its_spin_eV": 0.08, "distance_to_the_conduction_bottom_of_the_other_spin_eV": 0.75, "hole_mass_mₑ": "over 50", "hole_masses_by_direction_mₑ": {"in the ab plane": "over 50", "along c": "over 50"}, "hole_density_of_states_mass_mₑ": 23, "effective_density_of_valence_states_at_300_K_per_cm3": 2.9e+21, "distance_to_the_next_valence_band_of_its_spin_eV": 0.0, "distance_to_the_valence_top_of_the_other_spin_eV": 0.78}, "ground_state": {"method": "r²SCAN+U", "program": "dft", "energy_above_hull_meV_per_atom": 29, "magnetic_order": "ferromagnetic", "kind_of_order_is_decided_in_this_method": false}, "notes_on_the_results": {"notes": ["Electrons: 170 mₑ in the ab plane and 16.8 along c, with a harmonic mean of 41.9. Their density-of-states mass, that of one band with both spins which would hold as many carriers as all their valleys do, is 9.08 mₑ. At the edge's own wavevector, the next band of its spin lies 0.16 eV higher. Among the states within 0.1 eV of the edge, that vertical distance falls to about 0.08 eV. The other spin's edge lies about 0.75 eV higher.", "Holes: 510 mₑ in the ab plane and 480 along c, with a harmonic mean of 500. Their density-of-states mass, that of one band with both spins which would hold as many carriers as all their valleys do, is 23.5 mₑ. At the edge's own wavevector, the next band of its spin lies 0.01 eV lower. Among the states within 0.1 eV of the edge, that vertical distance falls to zero. The other spin's edge lies about 0.78 eV lower.", "The gap of these bands, 0.98 eV, is well under HSE06's, 1.80, but HSE06 can overstate the gaps of such compounds, so either may be the nearer.", "A check of the slopes at some points suggests that the interpolation makes the holes about 12% too heavy.", "The remaining notes are on the crystal's structure and ground state.", "The lowest calculated mixture of competing phases rests on the fitted energy of Co, with which that metal's compounds are usually off by 0.1 eV for each of its atoms, and seldom by over 0.3. Alloys and other metal-rich compounds of Co are left out in r²SCAN+U, and one of them might lower the mixture.", "The magnetic order is undecided, since the lowest states are too close to rank with confidence."], "on_the_method": {"known_error": "We have no test on magnets or on bands as narrow as its electrons' and holes', whose masses depend strongly on the functional and the U, and whose real carriers often hop as small polarons."}}, "run_times": {"this_property": ["r²SCAN+U single point with band energies, 7 runs (64 atoms, 150 k-points, spin-polarised): from 37 s (bands at 18 k-points) to 8.6 min (bands at 160 k-points) on 16 vCPUs, summing to 27 min.", "BoltzTraP2, band interpolation and Boltzmann transport (64 atoms, 5 bands, 29 irreducible k-points): 3 s on 4 vCPUs (AMD EPYC).", "Together these used 7.2 vCPU-hours."]}}